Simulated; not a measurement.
{"formula": "Li8Fe4O11", "space_group": "P1", "property": "band gap", "method": {"name": "HSE06, without phonons or spin–orbit coupling", "program": "dft", "known_error": "In our tests on 44 magnetic insulators of 3d metals, HSE06 missed the measured gap, mostly an edge of absorption, by 0.7 eV on average, and was usually too wide."}, "notes": ["The remaining notes are on the crystal's structure and ground state.", "r²SCAN+U can choose the wrong magnetic order, or give one to a crystal that really has none."], "structure": {"cell": {"a": 5.025, "b": 5.068, "c": 8.807, "alpha": 74, "beta": 83.59, "gamma": 79.1}, "sites": [["Li", "1a", 0, 0, 0], ["Li", "1a", -0.0016, 0.546, 0.3997], ["Li", "1a", 0.0202, 0.2705, 0.7124], ["Li", "1a", 0.2592, 0.0151, 0.4783], ["Li", "1a", 0.4795, 0.4395, 0.5397], ["Li", "1a", 0.5016, 0.1058, 0.8756], ["Li", "1a", 0.5608, 0.7611, 0.2045], ["Li", "1a", 0.7622, 0.5365, 0.9595], ["Fe", "1a", 0.2564, 0.6896, 0.7878], ["Fe", "1a", 0.2669, 0.4096, 0.116], ["Fe", "1a", 0.7248, 0.1902, 0.2998], ["Fe", "1a", 0.7605, 0.8436, 0.6254], ["O", "1a", 0.1206, 0.6369, 0.5892], ["O", "1a", 0.1527, 0.3517, 0.9189], ["O", "1a", 0.3634, 0.753, 0.0107], ["O", "1a", 0.3688, 0.393, 0.331], ["O", "1a", 0.3806, 0.0222, 0.6798], ["O", "1a", 0.603, 0.5033, 0.7495], ["O", "1a", 0.6319, 0.1467, 0.1091], ["O", "1a", 0.6515, 0.8381, 0.4064], ["O", "1a", 0.8578, 0.2028, 0.4844], ["O", "1a", 0.8892, 0.4893, 0.1878], ["O", "1a", 0.9062, 0.8935, 0.8208]], "relaxed_in": "r²SCAN+U (U = 2.5 eV on Fe)", "starting_structure": "a calculated one from the Open Quantum Materials Database"}, "values": {"band_gap_eV": 2.17, "gap_type": null, "least_direct_gap_eV": null, "sizes_of_the_largest_moments_within_atomic_spheres_μB": {"Fe": 3.97, "O": 0.36}}, "ground_state": {"method": "r²SCAN+U", "program": "dft", "energy_above_hull_meV_per_atom": 31, "band_gap_eV": 1.0, "magnetic_order": "antiferromagnetic"}, "notes_on_the_results": {"notes": ["Whether the gap is direct is left open, since the calculated cell, of 46 atoms, is nearly 4 copies of a smaller one, whose bands it folds together."]}, "run_times": {"this_property": ["HSE06 single point with band energies (46 atoms, 16 k-points, bands at 6 k-points, spin-polarised): 4.5 min on 16 vCPUs (Intel Xeon)."]}}